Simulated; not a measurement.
{"formula": "Cd0.125Zn0.875GeAs2", "space_group": "I-42d", "property": "random alloy", "of": {"alloy": "Cd1-xZnxGeAs2", "x": 0.875}, "method": {"name": "r²SCAN+rVV10 on a special quasirandom cell of 96 atoms, at 0 K and without the entropy of mixing; the gap is HSE06's without spin–orbit coupling, self-consistent on one k-point, plus what a dense mesh adds in the end members, and with degenerate band edges averaged", "program": "The DFT code, and icet 4.0 for the arrangement", "known_error": "In our tests on 14 alloys of tetrahedral semiconductors, the gap (with spin–orbit coupling, where that was calculated) was on average 0.2 eV narrower than the measured one (mostly at low temperature); and six alloys' interaction parameters lay on average 0.03 eV from those fitted to phase diagrams, usually above."}, "notes": ["In our tests two codes' mixing energies differed by up to 1.3 meV per atom, which here would be 0.05 eV in the interaction parameter.", "The cell holds only 3 Cd atoms, so it is a rough stand-in for a random alloy, above all for the bowing.", "The distances are means over each shared site's 4 nearest atoms.", "Coordinates of k are in the reciprocal axes of the conventional cell."], "structure": {"cell": {"a": 5.685, "c": 11.183}, "sites": [[{"Cd": 0.125, "Zn": 0.875}, "4a", 0, 0, 0], ["Ge", "4b", 0, 0, 0.5], ["As", "8d", 0.2542, 0.25, 0.125]], "relaxed_in": "r²SCAN+rVV10", "starting_structure": "one between the relaxed CdGeAs2 and ZnGeAs2, both begun in the structure of CdGeAs2, which is a calculated one from the Materials Project"}, "values": {"band_gap_eV": 1.01, "band_gap_with_spin_orbit_eV": null, "gap_type": "direct", "valence_top_at": "Γ", "conduction_bottom_at": "Γ", "gaps_to_the_conduction_edge_at_other_points_eV": {"zone-boundary point k = (0.5, 0.5, 0)": 1.31}, "bowing_at_this_x_eV": 0.33, "end_members_gaps_in_this_structure_eV": {"CdGeAs2": 0.52, "ZnGeAs2": 1.12}, "mixing_energy_meV_per_atom": 4.2, "interaction_parameter_eV_per_shared_site": 0.153, "formation_energy_eV_per_atom": -0.201, "density_g_per_cm3": 5.4, "volume_Å3_per_atom": 22.59, "volume_above_vegards_law_percent": 0.0, "mean_nearest_neighbour_distances_Å": {"Cd–As": 2.59, "Zn–As": 2.45}}, "ground_state": {"method": "r²SCAN+rVV10", "program": "dft", "energy_above_hull_meV_per_atom": 4}, "notes_on_the_results": {"notes": ["The gap with spin–orbit coupling has no value, since an end member's gap in r²SCAN+rVV10 is too narrow for the coupling's change to be told. Taken as it stands, the coupling's change of −0.07 eV would give 0.94 eV.", "The structure is the supercell's average, in CdGeAs2's symmetry, and the atoms lie up to 0.17 Å from its sites. A learned potential took the relaxation's first steps, and DFT finished it.", "The formation energy is relative to hcp Zn, hcp Cd, diamond Ge and grey As."]}, "run_times": {"this_property": ["r²SCAN+rVV10 single point, 5 runs (8 atoms): from 4 s (75 k-points, light settings) to 9 s (256 k-points) on 4 vCPUs (AMD EPYC), summing to 35 s.", "r²SCAN+rVV10 relaxation (8 atoms, 200 k-points, 5 steps): 9 s on 16 vCPUs (AMD EPYC).", "r²SCAN+rVV10 single point with band energies, 3 runs (8 atoms, 147 k-points): from 8 s (bands at 3 k-points) to 13 s (bands at 70 k-points) on 4 vCPUs (AMD EPYC), summing to 30 s.", "The learned potential PET-MAD, first guess at the structure, which DFT may not use (8 atoms): 18 s on 4 vCPUs (AMD EPYC).", "r²SCAN+rVV10 single point, 7 runs (8 atoms): from 10 s (75 k-points, spin-polarised) to 14 s (96 k-points) on 4 vCPUs (AMD EPYC), summing to 82 s.", "r²SCAN+rVV10 relaxation, 3 runs (8 atoms): from 9 s (75 k-points, 2 steps) to 12 s (5×5×5 k-mesh, 5 steps) on 4 vCPUs (AMD EPYC), summing to 31 s.", "r²SCAN+rVV10 relaxation (96 atoms, 2×2×2 k-mesh, 4 steps): 2.5 min on 16 vCPUs (AMD EPYC).", "r²SCAN+rVV10 single point with band energies, 4 runs (8 atoms): from 8 s (12 k-points, bands at 4 k-points) to 16 s (147 k-points, bands at 70 k-points) on 4 vCPUs (AMD EPYC), summing to 43 s.", "r²SCAN+rVV10 single point with band energies (96 atoms, 1 k-point, bands at 3 k-points): 42 s on 16 vCPUs (AMD EPYC).", "The learned potential PET-MAD, relaxations of the shaken end members, with the choice of their supercell (96 atoms): 1.9 min on 4 vCPUs (AMD EPYC).", "HSE06 single point with band energies, 4 runs (8 atoms, bands at 4 k-points): from 20 s (12 k-points) to 31 s (75 k-points) on 16 vCPUs (AMD EPYC), summing to 94 s.", "icet and the learned potential PET-MAD, search for a special quasirandom structure, and its relaxation to start DFT from (96 atoms): 88 s on 4 vCPUs (AMD EPYC).", "r²SCAN+rVV10+SOC single point with band energies, 2 runs (8 atoms, 12 k-points, bands at 4 k-points): 19 to 23 s each on 4 vCPUs (AMD EPYC).", "HSE06 single point with unfolded bands (96 atoms, 1 k-point, bands at 2 k-points): 32 min on 32 vCPUs (AMD EPYC).", "Together these used 19 vCPU-hours.", "Its runs, timed or not, include those on its pure end members."]}}